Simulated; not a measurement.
{"formula": "Hf9InSn2", "space_group": "P4/mmm", "property": "electric field gradients and quadrupole couplings", "method": {"name": "r²SCAN", "program": "dft", "known_error": "In our tests on 74 crystals, 83 quadrupole couplings of various elements lay typically 10% from the measured ones, and within 25% four times in five, though small ones can be far off."}, "notes": ["The gradients are for atoms at rest. Vzz is the tensor's principal value of largest size. A coupling is the size of eQVzz/h, for the isotope's tabulated quadrupole moment Q (Stone, IAEA, INDC(NDS)-0833, 2021). A site's number counts its element's sites in the structure's order.", "Spin–orbit coupling is left out, which can move the gradients at and beside Hf, In and Sn. In our tests it moved some heavy elements' by next to nothing, and Bi's in Bi₂Se₃ by over half."], "caution": "Some of these results are doubtful; see the notes after them.", "structure": {"cell": {"a": 4.412, "c": 13.267}, "sites": [["Hf", "1a", 0, 0, 0], ["Hf", "2e", 0, 0.5, 0.5], ["Hf", "2g", 0, 0, 0.3325], ["Hf", "4i", 0, 0.5, 0.1667], ["In", "1c", 0.5, 0.5, 0], ["Sn", "2h", 0.5, 0.5, 0.3345]], "relaxed_in": "r²SCAN", "starting_structure": "a calculated one from the Alexandria database"}, "values": {"sites": {"Hf1": {"Vzz_1e21_V_per_m2": -16.7, "asymmetry": 0.0, "isotope": "177Hf", "quadrupole_coupling_size_MHz": 1361, "highest_NQR_line_MHz": 292}, "Hf2": {"Vzz_1e21_V_per_m2": -25.3, "asymmetry": 0.06, "isotope": "177Hf", "quadrupole_coupling_size_MHz": 2062, "highest_NQR_line_MHz": 442}, "Hf3": {"Vzz_1e21_V_per_m2": -25.5, "asymmetry": 0.0, "isotope": "177Hf", "quadrupole_coupling_size_MHz": 2075, "highest_NQR_line_MHz": 445}, "Hf4": {"Vzz_1e21_V_per_m2": -19.9, "asymmetry": 0.09, "isotope": "177Hf", "quadrupole_coupling_size_MHz": 1622, "highest_NQR_line_MHz": 347}, "In": {"Vzz_1e21_V_per_m2": -0.68, "asymmetry": 0.0, "Vzz_axis": "along c", "isotope": "115In", "quadrupole_coupling_size_MHz": 12.6, "highest_NQR_line_MHz": 2.11}, "Sn": {"Vzz_1e21_V_per_m2": -0.42, "asymmetry": 0.0}}}, "ground_state": {"method": "r²SCAN", "program": "dft", "energy_above_hull_meV_per_atom": 17, "magnetic_order": "none"}, "notes_on_the_results": {"notes": ["At In, a coarser mesh of k-points changes the gradient by 10%.", "By Löwdin's projections, In's p orbital along the axis of Vzz holds 0.91 electrons, and the two across it 0.89 each on average. These counts move charge from anions to cations, so they compare only between sites with like neighbours, and to about 0.03 electron. In our tests an imbalance of under 0.2 electron followed the gradient poorly.", "At Hf1, Hf2, Hf3, Hf4 and Sn, a coarser mesh of k-points may change the gradient by up to a quarter, or by 0.04 × 10²¹ V/m² where it is small."]}, "run_times": {"this_property": ["r²SCAN single point with electric field gradients (12 atoms, 726 k-points): 12 s on 16 vCPUs (AMD EPYC).", "r²SCAN single point with electric field gradients (12 atoms, 384 k-points): 25 s on 4 vCPUs (AMD EPYC).", "r²SCAN single point (12 atoms, 384 k-points): 38 s on 4 vCPUs (AMD EPYC).", "Together these used 7.4 vCPU-minutes."]}}